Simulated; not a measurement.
{"formula": "Na2CePaS4", "space_group": "P2/m", "property": "plasma frequency and Fermi velocity", "method": {"name": "r²SCAN", "program": "The DFT code and BoltzTraP2 26.3.1", "known_error": "In our tests on 28 metals, its plasma frequencies missed the measured ones by 13% in the median and were mostly too high, most of all in the magnets Fe and FeSn, at 1.7 and 2.6 times the measured."}, "notes": ["BoltzTraP2 interpolated the bands from 400 irreducible k-points. The sums over the Fermi surface are at 300 K, without spin–orbit coupling. The plasma frequency is Drude's, unscreened. All electrons are taken to have one mean free path λ, which isn't calculated. Correlations that make electrons heavier are left out.", "In reality an actinide's 5f bands are much changed by spin–orbit coupling and by correlation, which are left out, so these figures are only a rough guide wherever those bands reach the Fermi level.", "These are the figures of the magnetic order that is given, and can change much with that order.", "Where Ce's 4f states lie at the Fermi level, their correlation can make the real velocity and plasma frequency far lower.", "The remaining notes are on the crystal's structure and ground state.", "Few compounds of Pa have been made, so a missing competing phase is likelier than usual.", "r²SCAN leaves the 4f electron of trivalent Ce at the Fermi level, which can make an insulator a metal. A partly filled 4f shell has several states in r²SCAN, and a calculation can end in one that is up to 0.1 eV per atom above the lowest.", "A partly filled 5f shell has several states in r²SCAN, and a calculation can end in one that is up to 0.1 eV per atom above the lowest, with another gap and another ranking of the magnetic orders.", "r²SCAN puts the filled 5f levels of protactinium too high and the empty ones too low, which can close a gap.", "r²SCAN can give a metal moments that are too large, or that the real one lacks, and can choose the wrong order."], "caution": "The crystal's structure or ground state is in some doubt; see the notes after the results.", "structure": {"cell": {"a": 7.122, "b": 4.059, "c": 7.082, "beta": 109.43}, "sites": [["Na", "1a", 0, 0, 0], ["Na", "1e", 0.5, 0.5, 0], ["Ce", "1f", 0, 0.5, 0.5], ["Pa", "1g", 0.5, 0, 0.5], ["S", "2m", 0.2547, 0, 0.7378], ["S", "2n", 0.2611, 0.5, 0.2645]], "relaxed_in": "r²SCAN", "starting_structure": "a calculated one from the Alexandria database"}, "values": {"plasma_frequency_eV": 0.94, "rms_fermi_velocity_1e5_m_per_s": 1.75, "resistivity_times_mean_free_path_1e-16_ohm_m2": 103, "lowest_plasma_frequency_eV": 0.74, "highest_plasma_frequency_eV": 1.08, "resistivity_times_mean_free_path_along_best_axis_1e-16_ohm_m2": 82.5, "resistivity_times_mean_free_path_along_worst_axis_1e-16_ohm_m2": 173}, "ground_state": {"method": "r²SCAN", "program": "dft", "energy_above_hull_meV_per_atom": 49, "magnetic_order": "antiferromagnetic", "kind_of_order_is_decided_in_this_method": false}, "notes_on_the_results": {"notes": ["The plasma frequency is 1.08 eV along [101], 0.96 along b and 0.74 at 2° from [10−1], with a root mean square of 0.94. On their own k-mesh, these sums have 0.27 states per eV and atom at the Fermi level.", "The resistivity times λ is 82.5 × 10⁻¹⁶ Ω m² at 5° from [101], 88.9 along b and 173 at 5° from [10−1], with a harmonic mean of 103.", "The remaining notes are on the crystal's structure and ground state.", "The ground state's moments on protactinium are the spins alone, without the orbital moments that spin–orbit coupling brings. The real moments on protactinium, and their order, may be quite different, or they may vanish.", "The magnetic order is undecided, since the lowest states are too close to rank with confidence.", "Spin–orbit coupling takes the ground state's density of states at the Fermi level from 0.32 to 0.39 per eV per atom."]}, "run_times": {"this_property": ["r²SCAN single point with band energies, 5 runs (16 atoms, 216 k-points, spin-polarised): from 2.9 min to 9.4 min (both of those: bands at 320 k-points) on 16 vCPUs, summing to 29 min.", "BoltzTraP2, band interpolation and Boltzmann transport, 3 runs (16 atoms): from 4 s (16 bands, 59 irreducible k-points) to 6 s (18 bands, 400 irreducible k-points) on 4 vCPUs (Intel Xeon), summing to 16 s.", "Together these used 7.7 vCPU-hours."]}}